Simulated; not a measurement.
{"formula": "Ca4Sb2O", "space_group": "I4/mmm", "property": "vacancy", "of": {"defect": "Sb vacancy", "charge": 0}, "method": {"name": "r²SCAN+rVV10 supercell, relaxed in a fixed cell", "program": "dft", "known_error": "In 25 pure metals the vacancy's energy was 0.3 eV from the measured one on average and up to 1.1 eV off, and five vacancies other than O's in compounds with a gap were 0.2 to 1.1 eV too low; no alloy or metallic compound was checked, and of magnetic compounds only two oxides, whose O vacancies were 0.3 and 0.9 eV too high."}, "notes": ["Only the neutral defect was calculated, though in a crystal with a gap a charged one may cost less.", "The values leave out spin–orbit coupling.", "The remaining notes are on the crystal's structure and ground state.", "The gap in r²SCAN+rVV10 is typically 20 to 30% too narrow, by our tests.", "With spin–orbit coupling a gap in r²SCAN+rVV10 is usually too narrow, so it needn't be nearer the real one than the gap without."], "structure": {"cell": {"a": 4.668, "c": 16.212}, "sites": [["Ca", "4c", 0, 0.5, 0], ["Ca", "4e", 0, 0, 0.1651], ["Sb", "4e", 0, 0, 0.3607], ["O", "2a", 0, 0, 0]], "relaxed_in": "r²SCAN+rVV10", "starting_structure": "a measured one from the Crystallography Open Database"}, "values": {"formation_energy_with_its_atom_put_in_its_element_eV": null, "element_as": null, "change_of_net_moment_muB": null}, "ground_state": {"method": "r²SCAN+rVV10", "program": "dft", "energy_above_hull_meV_per_atom": 0, "magnetic_order": "none"}, "notes_on_the_results": {"notes": ["Its energy isn't settled. One Ca lies 7.7 Å away, about as far as the supercell reaches, yet its bond to one O, which is 5.8 Å from the defect, goes from 2.68 to 2.41 Å. So the distortion may be that of the defect and its copies together, and a lone one's may differ. In a supercell of 63 atoms that repeats every 12.8 Å, the calculation gave 4.44 eV for the vacancy, against rhombohedral Sb (space group R-3m). That is after 0.29 eV was taken off, by an estimate, for electrons or holes that crowd the bands. The cell's net moment changed by 0.87 μB. A lone vacancy's energy in this crystal may be very different, so nothing here counts as a value. A learned potential (PET-OMat) gave DFT its first guess."]}, "run_times": {"this_property": ["The learned potential PET-OMat, relaxations of a supercell with a vacancy (62 atoms, 1 defect position): 35 s on 16 vCPUs (AMD EPYC).", "r²SCAN+rVV10 relaxation in a fixed cell, 4 runs (4 k-points): from 21 s (62 atoms, 4 steps) to 54 s (62 atoms, spin-polarised, 4 steps) on 16 vCPUs (AMD EPYC), summing to 2.2 min.", "r²SCAN+rVV10 single point, 7 runs (62 atoms, spin-polarised): from 31 s (4 k-points) to 71 s (16 k-points) on 16 vCPUs (AMD EPYC), summing to 5.3 min.", "r²SCAN+rVV10 single point (7 atoms, 144 k-points): 9 s on 4 vCPUs (AMD EPYC).", "Together these used 2.2 vCPU-hours.", "Its runs, timed or not, include those on the perfect crystal, but not any shared ones behind its element's energy."]}}